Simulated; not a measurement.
{"formula": "BaZn2Si2O7", "space_group": "Cmcm", "property": "effective masses", "method": {"name": "r²SCAN without spin–orbit coupling or phonons, as the bare bands' conductivity masses, averaged over each edge's carriers at 300 K", "program": "The DFT code and BoltzTraP2 26.3.1", "known_error": "We have no test on bands as narrow as its holes', whose masses depend strongly on the functional, and whose real carriers often hop as small polarons, while in our tests the electrons' masses of 12 semiconductors were 8% off HSE06's."}, "notes": ["A carrier's mass is the harmonic mean over directions.", "The distance to the next band is the least at one k-point, among the states within 0.1 eV of the edge.", "Coordinates of k are in the reciprocal axes of the conventional cell.", "The remaining notes are on the crystal's structure and ground state.", "The gap in r²SCAN is typically 20 to 30% too narrow, by our tests."], "values": {"electron_mass_mₑ": 0.43, "electron_masses_by_direction_mₑ": {"along b": 0.42, "along c": 0.43, "along a": 0.44}, "electron_density_of_states_mass_mₑ": 0.42, "effective_density_of_conduction_states_at_300_K_per_cm3": 6.9e+18, "conduction_bottom_at": "Γ", "distance_to_the_next_conduction_band_eV": 2.06, "hole_mass_mₑ": 3.0, "hole_masses_by_direction_mₑ": {"along c": 1.5, "along b": 5.7, "along a": 6.2}, "hole_density_of_states_mass_mₑ": 3.5, "effective_density_of_valence_states_at_300_K_per_cm3": 1.6e+20, "valence_top_at": "zone-boundary point k = (1, 0, 0)", "distance_to_the_next_valence_band_eV": 0.13}, "structure": {"cell": {"a": 12.962, "b": 7.843, "c": 6.621}, "sites": [["Ba", "4c", 0, 0.2331, 0.25], ["Zn", "8e", 0.2747, 0, 0], ["Si", "8g", 0.1188, 0.796, 0.25], ["O", "4c", 0, 0.8807, 0.25], ["O", "8g", 0.1928, 0.9662, 0.25], ["O", "16h", 0.1318, 0.3104, 0.5444]], "relaxed_in": "r²SCAN", "starting_structure": "a calculated one from the Materials Project"}, "ground_state": {"method": "r²SCAN", "program": "dft", "energy_above_hull_meV_per_atom": 0, "magnetic_order": "none"}, "run_times": {"this_property": ["r²SCAN single point with band energies, 6 runs (24 atoms, 36 k-points): from 12 s (bands at 29 k-points) to 25 s (bands at 320 k-points) on 16 vCPUs (AMD EPYC), summing to 1.8 min.", "BoltzTraP2, band interpolation and Boltzmann transport (24 atoms, 5 bands, 412 irreducible k-points): 16 s on 4 vCPUs (AMD EPYC).", "Together these used 30 vCPU-minutes."]}}